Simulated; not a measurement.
{"series": "Loss of X from Zn(SiH3)X as a radical, in the gas", "what_changes": "the ligand X", "about": "These values are gathered from the members' own records, and the series may have further members that aren't given here. A pair of members is compared in the methods that have both. The methods disagree on it if two put it in opposite orders, each by more than any stated margin, and it's otherwise too close to tell if one is within that margin. Signs are counted likewise. A percentage is null where the mean size is within the margin. Agreement between methods doesn't show that they're right.", "quantities": [{"quantity": "the reaction's enthalpy at 298 K, in kJ/mol", "methods_and_checks": ["Single points, in Gaussian bases, on PBE0-D3(BJ) structures, with shared vibrational and spin–orbit terms. CCSD(T) is in a triple-zeta basis, with MP2's correction to quadruple zeta. A member may never have been made. The check that follows covers only the members that are marked as within it. On 36 measured main-group bond enthalpies (nearly all to H, halogens or alkyls, and none of them to Ga or In), ωB97M-V is off by a mean of 10 kJ/mol (3.1%), and passes the marks that were set beforehand."], "members": [{"member": "ZnH(SiH3) (X = H)", "note": "It's within the check.", "ωB97M-V": 321.2, "PBE0-D3(BJ)": 302.7, "r²SCAN-D4": 312.0, "ωB97M(2)": 321.5, "CCSD(T)": 327.0}, {"member": "ZnMe(SiH3) (X = Me)", "note": "Bonds like this one missed the check: ωB97M-V puts the first bonds of ZnEt2, CdMe2 and HgMe2 15 to 26% over their measured values, and CCSD(T) is high too.", "ωB97M-V": 299.0, "PBE0-D3(BJ)": 285.4, "r²SCAN-D4": 277.6, "ωB97M(2)": 304.0, "CCSD(T)": 309.8}, {"member": "Zn(SiH3)2 (X = SiH3, silyl)", "note": "It's within the check.", "ωB97M-V": 280.3, "PBE0-D3(BJ)": 266.6, "r²SCAN-D4": 261.2, "ωB97M(2)": 280.5, "CCSD(T)": 283.3}, {"member": "Zn(SiH3)Cl (X = Cl)", "note": "It's within the check.", "ωB97M-V": 451.4, "PBE0-D3(BJ)": 441.3, "r²SCAN-D4": 449.1, "ωB97M(2)": 451.2, "CCSD(T)": 452.7}], "agreement": {"margin": 4.0, "all methods": {"on_each_member's_sign": {"agree": 4, "disagree": 0}, "on_each_pair's_order": {"agree": 6, "disagree": 0}}, "PBE0-D3(BJ) against ωB97M-V": {"on_each_member's_sign": {"agree": 4, "disagree": 0}, "on_each_pair's_order": {"agree": 6, "disagree": 0}, "mean_difference": -14.0, "mean_absolute_difference_as_percent_of_the_mean_size": 4.1, "mean_absolute_difference_in_changes_between_members_as_percent_of_their_mean_size": 4.7}, "r²SCAN-D4 against ωB97M-V": {"on_each_member's_sign": {"agree": 4, "disagree": 0}, "on_each_pair's_order": {"agree": 6, "disagree": 0}, "mean_difference": -13.0, "mean_absolute_difference_as_percent_of_the_mean_size": 3.8, "mean_absolute_difference_in_changes_between_members_as_percent_of_their_mean_size": 12.5}, "ωB97M(2) against ωB97M-V": {"on_each_member's_sign": {"agree": 4, "disagree": 0}, "on_each_pair's_order": {"agree": 6, "disagree": 0}, "mean_difference": 1.33, "mean_absolute_difference_as_percent_of_the_mean_size": 0.4, "mean_absolute_difference_in_changes_between_members_as_percent_of_their_mean_size": 2.9}, "CCSD(T) against ωB97M-V": {"on_each_member's_sign": {"agree": 4, "disagree": 0}, "on_each_pair's_order": {"agree": 6, "disagree": 0}, "mean_difference": 5.23, "mean_absolute_difference_as_percent_of_the_mean_size": 1.5, "mean_absolute_difference_in_changes_between_members_as_percent_of_their_mean_size": 5.8}}}, {"quantity": "the length of the bond that breaks, in Å", "methods_and_checks": ["Relaxed in PBE0-D3(BJ), in the DFT code. On 33 measured gas-phase bond lengths, PBE0-D3(BJ) is off by a mean of 0.009 Å (0.5%), and passes the marks that were set beforehand."], "members": [{"member": "ZnH(SiH3) (X = H)", "PBE0-D3(BJ)": 1.539}, {"member": "ZnMe(SiH3) (X = Me)", "PBE0-D3(BJ)": 1.936}, {"member": "Zn(SiH3)2 (X = SiH3, silyl)", "PBE0-D3(BJ)": 2.373}, {"member": "Zn(SiH3)Cl (X = Cl)", "PBE0-D3(BJ)": 2.099}]}]}